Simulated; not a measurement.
{"formula": "ZnInGaSe2S2", "space_group": "C2", "property": "Raman spectrum", "method": {"name": "harmonic modes at Γ, from force constants, Born charges and Raman tensors by perturbation theory in r²SCAN, with Placzek's formula for a powder's areas at 532 nm and 300 K, off resonance", "program": "The DFT code, with our own scripts for the modes, their symmetries and their areas", "known_error": "In our tests on 40 insulators, half of 110 measured Raman lines were met within 1.4%, and nine in ten within 7%; the line of largest area was the one that is measured strongest in 8 of 10 crystals (whose spectra we took from memory), and no efficiency was set against a measured one."}, "notes": ["Strongest means of largest area. Widths aren't calculated, and a narrow line may stand taller.", "Only a few kinds of bond are examined in naming a mode's motion, so it may also stretch others.", "Stability away from Γ wasn't calculated.", "The remaining notes are on the crystal's structure and ground state.", "The gap in r²SCAN is typically 20 to 30% too narrow, by our tests."], "caution": "Some of these results are doubtful; see the notes after them.", "structure": {"cell": {"a": 7.875, "b": 10.731, "c": 5.643, "beta": 134.23}, "sites": [["Zn", "2a", 0, 0, 0], ["In", "2a", 0, 0.5042, 0], ["Ga", "2b", 0, 0.7602, 0.5], ["Se", "4c", 0.2279, 0.1433, 0.4767], ["S", "4c", 0.2326, 0.8715, 0.9844]], "relaxed_in": "r²SCAN", "starting_structure": "a calculated one from the Open Quantum Materials Database"}, "values": {"lines_allowed_by_symmetry": 18, "strongest_line_cm-1": 180, "strongest_line_percent_of_area": 23, "strongest_line_efficiency_1e-9_per_cm_per_sr": 830, "total_efficiency_1e-9_per_cm_per_sr": 3600, "lines": [{"frequency_cm-1": 75, "symmetry": "B", "area_percent_of_strongest": 39, "kinetic_energy_and_motion": "Se 47%, In 28%, Zn 16%"}, {"frequency_cm-1": 84, "symmetry": "A", "area_percent_of_strongest": 11, "kinetic_energy_and_motion": "In 41%, Zn 36%, Se 19%"}, {"frequency_cm-1": 94, "symmetry": "B", "area_percent_of_strongest": 27, "kinetic_energy_and_motion": "In 30%, S 29%, Ga 27%"}, {"frequency_cm-1": 100, "symmetry": "B", "area_percent_of_strongest": 3, "kinetic_energy_and_motion": "Zn 31%, Se 30%, Ga 23%"}, {"frequency_cm-1": 112, "symmetry": "B", "area_percent_of_strongest": 7, "kinetic_energy_and_motion": "Zn 47%, In 23%, S 20%"}, {"frequency_cm-1": 129, "symmetry": "A", "area_percent_of_strongest": 83, "kinetic_energy_and_motion": "Se 69%, Ga 29%"}, {"frequency_cm-1": 180, "symmetry": "A", "area_percent_of_strongest": 100, "kinetic_energy_and_motion": "S 45%, Ga 24%, Se 18%"}, {"frequency_cm-1": 187, "symmetry": "B", "area_percent_of_strongest": 3, "kinetic_energy_and_motion": "Zn 49%, Se 42%"}, {"frequency_cm-1": 204, "symmetry": "A", "area_percent_of_strongest": 91, "kinetic_energy_and_motion": "Se 80%"}, {"frequency_cm-1": 210, "symmetry": "B", "area_percent_of_strongest": 4, "kinetic_energy_and_motion": "Se 60%, In 35%"}, {"frequency_cm-1": 211, "symmetry": "A", "area_percent_of_strongest": 6, "kinetic_energy_and_motion": "Se 62%, Zn 17%"}, {"frequency_cm-1": 243, "symmetry": "A", "area_percent_of_strongest": 12, "kinetic_energy_and_motion": "S 44%, Ga 20%, Se 16%"}, {"frequency_cm-1": 245, "symmetry": "B", "area_percent_of_strongest": 10, "kinetic_energy_and_motion": "S 56%, Zn 23%; stretches Zn–S"}, {"frequency_cm-1": 255, "symmetry": "B", "area_percent_of_strongest": 1, "kinetic_energy_and_motion": "Ga 61%, Se 38%"}, {"frequency_cm-1": 297, "symmetry": "B", "area_percent_of_strongest": 2, "kinetic_energy_and_motion": "S 80%"}, {"frequency_cm-1": 320, "symmetry": "A", "area_percent_of_strongest": 15, "kinetic_energy_and_motion": "S 89%; stretches Ga–S and Zn–S"}, {"frequency_cm-1": 323, "symmetry": "A", "area_percent_of_strongest": 17, "kinetic_energy_and_motion": "S 92%"}, {"frequency_cm-1": 336, "symmetry": "B", "area_percent_of_strongest": 1, "kinetic_energy_and_motion": "S 74%, Ga 25%; stretches Ga–S"}], "optical_modes_by_where_symmetry_allows_them": {"Raman and infrared": "8A + 10B"}, "mean_electronic_permittivity": 6.03}, "ground_state": {"method": "r²SCAN", "program": "dft", "energy_above_hull_meV_per_atom": 18, "magnetic_order": "none"}, "notes_on_the_results": {"notes": ["The line at 204 cm⁻¹ is 91% as strong as the strongest, so a small error could make them change places.", "In the vibration at 180 cm⁻¹, with the largest move of an atom taken as 0.1 Å, the first-order changes of length include +0.05 Å for Ga–Se (2.41 Å long), +0.06 Å for Zn–Se (2.47 Å long) and +0.02 Å for In–Se (2.59 Å long).", "With a least direct gap of only 2.01 eV in r²SCAN, the Raman strengths are rough, and in our test a gap of 1.2 eV gave ZnO the wrong strongest line. They grow fast as a gap narrows, so any error in the gap shows in them, and a laser of 2.33 eV that is near the real gap, or above it, gives other strengths, by resonance.", "Polar modes are given at their transverse frequencies, with only the Raman area that is scattered within about 15 cm⁻¹ of those. Their longitudinal and oblique waves scatter at other frequencies, up to 355 cm⁻¹, and are left out of the lines, the total and the shares."]}, "run_times": {"this_property": ["r²SCAN DFPT Γ-point phonons, permittivity and Born charges with their ground state (7 atoms, 96 k-points, further k-points of its own for the field's response): 63 s on 16 vCPUs (Intel Xeon).", "r²SCAN DFPT Raman tensors and χ⁽²⁾ with their ground state (7 atoms, 4×4×4 k-mesh, 360-point k-mesh for the density and further k-points of its own for the field's response): 9.8 min on 16 vCPUs (Intel Xeon).", "Together these used 2.9 vCPU-hours."]}}